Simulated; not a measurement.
{"formula": "Zn2PCl", "space_group": "I-42d", "property": "orbital make-up of the electronic states", "method": {"name": "r²SCAN, with Löwdin's projections of the states", "program": "our DFT code", "known_error": "In our tests on 61 crystals, our DFT code and VASP agreed within 0.05 eV on a centre and 1 point on a share nine times in ten, but another choice of orbitals often changes a share by 10 to 60% of itself, and typically moves a centre by 0.1 eV, or by 0.3 for an early metal's d and 0.7 for a metal's p."}, "notes": ["Our DFT code projects the states on free atoms' orbitals, made orthogonal by Löwdin's method, and our own script averages over energy, so counts and shares are approximate.", "A shell's centre is the mean energy of the middle 80% of its filled states, over all its element's atoms, and its marks are the means around their 10% and 90% points. Its count includes its share of the bonds, so a formally empty shell has one too.", "In our tests against measurement (in arXiv:1505.05245 and arXiv:2007.11150), r²SCAN put the d states of Zn and Cd 1.6 to 3.2 eV too high.", "Energies are from the valence-band top, and states are counted down to −17 eV. A shell may have gaps between its marks, so its centre is a mean and needn't be a level. Weight in a distant band can pull a mark far out, and the centre too.", "The shares of the highest filled and the lowest empty state are means over any states that are degenerate with them. Those within 0.3 eV can differ, since a flatter band nearby can outweigh that state.", "The remaining notes are on the crystal's structure and ground state.", "The gap in r²SCAN is typically 20 to 30% too narrow, by our tests."], "caution": "Some of these results are doubtful; see the notes after them.", "structure": {"cell": {"a": 5.531, "c": 11.446}, "sites": [["Zn", "8d", 0.1973, 0.25, 0.125], ["P", "4a", 0, 0, 0], ["Cl", "4b", 0, 0, 0.5]], "relaxed_in": "r²SCAN", "starting_structure": "a calculated one from the Alexandria database"}, "values": {"filled_shells": {"Zn 3d": {"electrons_per_atom": 10.0, "centre_eV": -6.2, "lower_mark_eV": -6.5, "upper_mark_eV": -5.6}, "P 3p": {"electrons_per_atom": 4.7, "centre_eV": -1.6, "lower_mark_eV": -5.3, "upper_mark_eV": -0.2}, "Cl 3p": {"electrons_per_atom": 5.7, "centre_eV": -3.87, "lower_mark_eV": -5.6, "upper_mark_eV": -2.0}}, "shares_within_0.3_eV_of_the_valence_band_top_percent": {"P 3p": 78, "Cl 3p": 7, "Zn 3d": 6, "the rest": 8}, "shares_within_0.3_eV_of_the_conduction_band_bottom_percent": {"P 3p": 4, "Cl 3p": 1, "Zn 3d": 1, "the rest": 94}, "shares_of_the_highest_filled_state_percent": {"P 3p": 73, "Cl 3p": 13, "Zn 3d": 6, "the rest": 8}, "shares_of_the_lowest_empty_state_percent": {"Zn 3d": 1, "the rest": 99}}, "ground_state": {"method": "r²SCAN", "program": "our DFT code", "energy_above_hull_meV_per_atom": 19, "magnetic_order": "none"}, "notes_on_the_results": {"notes": ["The rest of the states lies in shells that aren't named, such as most elements' outer s, or in no orbital, as between the atoms. At the conduction-band bottom it is so large that the named shells are a poor description. Most metals' empty p shells aren't projected on, so their neighbours' counts and shares take in part of that weight."]}, "run_times": {"this_property": ["Our DFT code, r²SCAN single point with density of states (8 atoms, 5×5×5 k-mesh, 11×11×11 k-mesh for the density of states): 17 s on 16 vCPUs (Intel Xeon)."]}}